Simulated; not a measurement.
{"formula": "C10H18Cu3N4O16P4", "space_group": "P-1", "property": "effective masses", "method": {"name": "r²SCAN+rVV10 without spin–orbit coupling or phonons, as the bare bands' conductivity masses, averaged over each edge's carriers at 300 K", "program": "The DFT code and BoltzTraP2 26.3.1", "known_error": "We have no test on magnets or on bands as narrow as its electrons' and holes', whose masses depend strongly on the functional, and whose real carriers often hop as small polarons."}, "notes": ["A carrier's mass is the harmonic mean over directions.", "The distance to the next band is the least at one k-point, among the states within 0.1 eV of the edge.", "A density-of-states mass is that of one band with both spins which would hold as many carriers.", "The moments are held in their order, which a real crystal may have lost at 300 K. Another order, even of nearly the same energy, can halve or double a heavy mass.", "Values are capped at 50 mₑ. A heavier mass is only rough, and the interpolation's noise can make it far too light.", "Coordinates of k are in the reciprocal axes of the conventional cell.", "The remaining notes are on the crystal's structure and ground state.", "r²SCAN binds monovalent Cu in oxides too weakly against divalent Cu and the metal, by about 0.1 eV for each Cu atom in our test against measurement. So it makes Cu₂O unstable against CuO and Cu, though the real one is stable.", "Without a U, the gap in r²SCAN+rVV10 of a compound with moments on an open d shell can be several times too narrow.", "r²SCAN+rVV10 can choose the wrong magnetic order, or give one to a crystal that really has none."], "caution": "Some of these results are doubtful; see the notes after them.", "structure": {"cell": {"a": 7.274, "b": 8.136, "c": 9.509, "alpha": 105.23, "beta": 107.3, "gamma": 100.9}, "sites": [["N", "2i", 0.143, 0.4171, 0.9035], ["N", "2i", 0.2704, 0.6326, 0.8377], ["H", "2i", -0.0199, 0.0033, 0.6933], ["H", "2i", 0.0438, 0.5655, 0.6126], ["H", "2i", 0.1119, 0.724, 0.3116], ["H", "2i", 0.1266, 0.3387, 0.971], ["H", "2i", 0.2138, 0.0575, 0.7314], ["H", "2i", 0.3081, 0.5825, 0.5223], ["H", "2i", 0.3108, 0.8918, 0.8476], ["H", "2i", 0.4085, 0.6232, 0.0679], ["H", "2i", 0.4755, 0.1539, 0.0379], ["Cu", "1a", 0, 0, 0], ["Cu", "2i", 0.4188, 0.2455, 0.5675], ["C", "2i", 0.0192, 0.3891, 0.7537], ["C", "2i", 0.0981, 0.5267, 0.7129], ["C", "2i", 0.2932, 0.5649, 0.9527], ["C", "2i", 0.4006, 0.7989, 0.8493], ["C", "2i", 0.4841, 0.7833, 0.718], ["P", "2i", 0.3357, 0.3491, 0.2735], ["P", "2i", 0.3786, 0.9907, 0.2633], ["O", "2i", 0.1111, 0.032, 0.7751], ["O", "2i", 0.1539, 0.2487, 0.1225], ["O", "2i", 0.2137, 0.9098, 0.1015], ["O", "2i", 0.2933, 0.3667, 0.4254], ["O", "2i", 0.2953, 0.0212, 0.3959], ["O", "2i", 0.3286, 0.7122, 0.5655], ["O", "2i", 0.4345, 0.5296, 0.2682], ["O", "2i", 0.4723, 0.1198, 0.7179]], "relaxed_in": "r²SCAN+rVV10", "starting_structure": "a measured one from the Crystallography Open Database"}, "values": {"electron_mass_mₑ": 12, "electron_masses_by_direction_mₑ": {"along b": 4.5, "at 21° from [101]": "over 50", "at 17° from [10−1]": "over 50"}, "electron_mass_within_layers_mₑ": 8.3, "electron_density_of_states_mass_mₑ": 9.8, "effective_density_of_conduction_states_at_300_K_per_cm3": 7.6e+20, "conduction_bottom_at": "zone-boundary point k = (0.5, −0.5, 0)", "distance_to_the_next_conduction_band_of_its_spin_eV": 0.0, "distance_to_the_conduction_bottom_of_the_other_spin_eV": 0.27, "hole_mass_mₑ": 10, "hole_masses_by_direction_mₑ": {"at 18° from [101]": 5.6, "at 5° from b": 9.5, "at 15° from [10−1]": "over 50"}, "hole_mass_within_layers_mₑ": 7.1, "hole_density_of_states_mass_mₑ": 5.5, "effective_density_of_valence_states_at_300_K_per_cm3": 3.2e+20, "valence_top_at": "zone-boundary point k = (0, 0.5, 0)", "distance_to_the_next_valence_band_of_its_spin_eV": 0.01, "distance_to_the_valence_top_of_the_other_spin_eV": 0.09}, "ground_state": {"method": "r²SCAN+rVV10", "program": "dft", "energy_above_hull_meV_per_atom": 209, "magnetic_order": "ferrimagnetic", "kind_of_order_is_decided_in_this_method": false}, "notes_on_the_results": {"notes": ["Electrons, whose edge lies at the zone-boundary point k = (0.5, −0.5, 0): 4.49 mₑ along b, 52 at 21° from [101] and 1300 at 17° from [10−1], with a harmonic mean of 12.4. Within the layers the mass runs from 4.49 mₑ along b to 52 at 21° from [101], with a harmonic mean of 8.27, or 8.24 with the heavier counted as 50. Their density-of-states mass, that of one band with both spins which would hold as many carriers as all their valleys do, is 9.76 mₑ. At the edge's own wavevector, the next band of its spin lies 0.04 eV higher. Among the states within 0.1 eV of the edge, that vertical distance falls to zero. The other spin's edge lies about 0.27 eV higher.", "Holes, whose edge lies at the zone-boundary point k = (0, 0.5, 0): 5.60 mₑ at 18° from [101], 9.54 at 5° from b and 74 at 15° from [10−1], with a harmonic mean of 10.1. Within the layers the mass runs from 5.60 mₑ at 18° from [101] to 9.56 at 4° from b, with a harmonic mean of 7.07. Their density-of-states mass, that of one band with both spins which would hold as many carriers as all their valleys do, is 5.48 mₑ. At the edge's own wavevector, the next band of its spin lies 0.30 eV lower. Among the states within 0.1 eV of the edge, that vertical distance falls to about 0.01 eV. The other spin's edge lies about 0.09 eV lower.", "HSE06 puts the conduction bottom at zone-boundary point k = (−0.5, 0.5, 0.5), so the electrons' masses may differ from these.", "HSE06 puts the valence top at zone-boundary point k = (0.5, 0, −0.5), so the holes' masses may differ from these.", "The gap of these bands, 1.72 eV, is well under HSE06's, 3.73, but HSE06 can overstate the gaps of such compounds, so either may be the nearer.", "The remaining notes are on the crystal's structure and ground state.", "The magnetic order is undecided, since the lowest states are too close to rank with confidence."]}, "run_times": {"this_property": ["r²SCAN+rVV10 single point with band energies, 6 runs (55 atoms, 96 k-points, spin-polarised): from 68 s (bands at 27 k-points) to 5.1 min (bands at 320 k-points) on 16 vCPUs (AMD EPYC), summing to 15 min.", "BoltzTraP2, band interpolation and Boltzmann transport (55 atoms, 13 bands, 357 irreducible k-points): 7 s on 4 vCPUs (Intel Xeon).", "Together these used 4.0 vCPU-hours."]}}